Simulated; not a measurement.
{"formula": "Ti20Ge9Sb3", "space_group": "Pm", "property": "Mössbauer parameters", "of": {"nucleus": "121Sb"}, "method": {"name": "r²SCAN", "program": "dft", "known_error": "In our tests its isomer shifts missed 16 measured ones by 0.5 mm/s on average, and its quadrupole couplings missed 83 measured ones of various elements, three of them Sb's, by 10% in the median."}, "notes": ["The parameters are for atoms at rest. Velocities are for the γ ray of 37.13 keV. The coupling is eQVzz, for the ground level's tabulated quadrupole moment Q of −543 mb (Stone, IAEA, INDC(NDS)-0833, 2021). A site's number counts its element's sites in the structure's order.", "The isomer shift is against InSb, from the density at the nucleus by a straight line that is fitted to the measured shifts of 16 sites. In our tests that line put InSb itself at +0.47 mm/s, and not at zero. How well it ranks similar crystals hasn't been tested.", "Spin–orbit coupling is left out, which can move the gradients at and beside Sb. In our tests it moved some heavy elements' by next to nothing, and Bi's in Bi₂Se₃ by over half.", "Where the asymmetry is near 1, the signs and Vzz's axis say little."], "values": {"sites": {"Sb1": {"isomer_shift_mm_per_s": 2.14, "quadrupole_coupling_mm_per_s": 4.66, "Vzz_1e21_V_per_m2": -10.6, "asymmetry": 0.97, "Vzz_axis": "along c"}, "Sb2": {"isomer_shift_mm_per_s": 2.17, "quadrupole_coupling_mm_per_s": 4.85, "Vzz_1e21_V_per_m2": -11.1, "asymmetry": 0.97, "Vzz_axis": "at 39° to its shortest bond (to Ti)"}, "Sb3": {"isomer_shift_mm_per_s": 2.15, "quadrupole_coupling_mm_per_s": -5.06, "Vzz_1e21_V_per_m2": 11.5, "asymmetry": 0.93, "Vzz_axis": "along b"}}, "mean_isomer_shift_mm_per_s": 2.15}, "structure": {"cell": {"a": 7.64, "b": 5.251, "c": 13.343, "beta": 90.19}, "sites": [["Ti", "1a", 0, 0, 0], ["Ti", "1a", 0.0041, 0, 0.7426], ["Ti", "1a", 0.1314, 0, 0.3717], ["Ti", "1a", 0.5015, 0, 0.4958], ["Ti", "1a", 0.5029, 0, 0.2415], ["Ti", "1a", 0.6263, 0, 0.8714], ["Ti", "1b", 0.1113, 0.5, 0.8722], ["Ti", "1b", 0.243, 0.5, 0.5032], ["Ti", "1b", 0.2545, 0.5, 0.2386], ["Ti", "1b", 0.6135, 0.5, 0.3648], ["Ti", "1b", 0.7537, 0.5, 0.003], ["Ti", "1b", 0.7618, 0.5, 0.749], ["Ti", "2c", 0.3685, 0.2437, 0.7056], ["Ti", "2c", 0.3695, 0.2467, 0.0421], ["Ti", "2c", 0.8711, 0.2469, 0.1997], ["Ti", "2c", 0.8814, 0.2437, 0.5405], ["Ge", "1a", 0.1787, 0, 0.1786], ["Ge", "1a", 0.184, 0, 0.5649], ["Ge", "1a", 0.2579, 0, 0.8736], ["Ge", "1a", 0.6776, 0, 0.0638], ["Ge", "1a", 0.6814, 0, 0.679], ["Ge", "1a", 0.7624, 0, 0.37], ["Ge", "1b", 0.0689, 0.5, 0.0657], ["Ge", "1b", 0.0706, 0.5, 0.6784], ["Ge", "1b", 0.5695, 0.5, 0.1742], ["Sb", "1b", 0.483, 0.5, 0.8732], ["Sb", "1b", 0.5727, 0.5, 0.5673], ["Sb", "1b", 0.9835, 0.5, 0.3689]], "relaxed_in": "r²SCAN", "starting_structure": "a calculated one from the Materials Project"}, "ground_state": {"method": "r²SCAN", "program": "dft", "energy_above_hull_meV_per_atom": 31, "magnetic_order": "none"}, "notes_on_the_results": {"notes": ["By Löwdin's projections, Sb1's valence shell holds 1.48 s and 3.80 p electrons, of which the p orbital along the axis of Vzz holds 1.31 electrons, and the two across it 1.24 each on average; Sb2's valence shell holds 1.48 s and 3.79 p electrons, of which the p orbital along the axis of Vzz holds 1.31 electrons, and the two across it 1.24 each on average; Sb3's valence shell holds 1.48 s and 3.79 p electrons, of which the p orbital along the axis of Vzz holds 1.20 electrons, and the two across it 1.29 each on average. These counts move charge from anions to cations, so they compare only between sites with like neighbours, and to about 0.03 electron. In our tests an imbalance of under 0.2 electron followed the gradient poorly. In a few test crystals an s electron was worth about −19 mm/s of shift, and a p electron +1."]}, "run_times": {"this_property": ["r²SCAN single point with electric field gradients, 2 runs (32 atoms): 79 s (96 k-points) and 83 s (192 k-points) on 16 vCPUs.", "r²SCAN single point (32 atoms, 160 k-points): 3.1 min on 16 vCPUs (Intel Xeon).", "Together these used 94 vCPU-minutes."]}}